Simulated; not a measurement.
{"formula": "BeSnSb2", "space_group": "I-42d", "property": "spin–orbit splittings at the band edges", "method": {"name": "r²SCAN with spin–orbit coupling", "program": "dft", "known_error": "In our tests on 11 semiconductors with no atom heavier than tellurium, r²SCAN's split-off energies were typically 5% under the measured ones (in Carrier and Wei, arXiv:cond-mat/0403409), while its gaps are usually too narrow, and its spin splittings have had only one test against measurement (Sakano et al., arXiv:1205.3005)."}, "notes": ["The bands, and so the gap, were made self-consistent with spin–orbit coupling, with no atom moved.", "The ground state's gap with the coupling is from another run, whose band edges were sought in another way.", "Coordinates of k are in the reciprocal axes of the conventional cell.", "The remaining notes are on the crystal's structure and ground state.", "With spin–orbit coupling a gap in r²SCAN+rVV10 is usually too narrow, so it needn't be nearer the real one than the gap without."], "caution": "Some of these results are doubtful; see the notes after them.", "structure": {"cell": {"a": 6.052, "c": 12.144}, "sites": [["Be", "4a", 0, 0, 0], ["Sn", "4b", 0, 0, 0.5], ["Sb", "8d", 0.1979, 0.25, 0.125]], "relaxed_in": "r²SCAN+rVV10", "starting_structure": "a calculated one, made by putting other elements into a structure from the Materials Project or the Crystallography Open Database and relaxing it with the learned potential PET-OMat"}, "values": {"r²SCAN_gap_without_the_coupling_eV": 0.26, "r²SCAN_gap_with_the_coupling_eV": 0.06, "valence_top_at": "near k = (0.01, 0, 0)", "conduction_bottom_at": "near k = (0.01, 0.01, 0.79)", "valence_split_off_energy_eV": 0.66, "valence_spin_splitting_meV": 5, "valence_spin_splitting_coefficient_α_eV_Å": 0.48, "conduction_spin_splitting_meV": 5}, "ground_state": {"method": "r²SCAN+rVV10", "program": "dft", "energy_above_hull_meV_per_atom": 0, "magnetic_order": "none"}, "notes_on_the_results": {"notes": ["In so narrow a gap the coupling may have inverted the bands, which this calculation doesn't check.", "r²SCAN's gap with the coupling, 0.06 eV, is well under HSE06's with spin–orbit coupling, 0.33, which can make the spin splittings many times too large.", "Without the coupling, the valence edge at Γ has three levels within 100 meV. With it, the second pair of levels there lies 62 meV lower than the first, and the third 692 meV lower. That fits one threefold level which the crystal field has split, with a split-off energy of 656 meV, though the levels' orbitals weren't examined.", "Without the coupling, the conduction edge isn't a threefold level that lies clear of the other bands, so it gets no split-off energy.", "Spins at the valence edge: the band's two branches lie 5.1 meV apart. The edge lies 0.005 Å⁻¹ from Γ, where time reversal makes them meet, and 1.4 meV higher than the band there. Near Γ they part by 2αk, with a linear coefficient α of 0.48 eV Å across [0 0 1] and next to nothing along it. The two branches carry next to no spin. What they have is about 2% of a full spin, and its share on one axis, 50%, doesn't count.", "Spins at the conduction edge: the band's two branches lie 4.6 meV apart. The edge lies 0.108 Å⁻¹ from the zone-boundary point k = (0, 0, 1), where time reversal makes them meet, and 91 meV lower than the band there. That is more than the splitting, so the edge has been moved by something else, and no Rashba coefficient describes it.", "The remaining notes are on the crystal's structure and ground state.", "In r²SCAN+rVV10, a gap as narrow as this crystal's is often half the real one, or less."]}, "run_times": {"this_property": ["r²SCAN single point, 2 runs (8 atoms): 5 s (75 k-points) and 7 s (200 k-points) on 4 vCPUs (AMD EPYC).", "r²SCAN single point with band energies, 3 runs (8 atoms, 5×5×5 k-mesh): from 6 s (bands at 6 k-points) to 16 s (bands at 71 k-points) on 4 vCPUs (AMD EPYC), summing to 29 s.", "r²SCAN+SOC single point with band energies (8 atoms, 75 k-points, with a search for the band edges): 52 s on 16 vCPUs (AMD EPYC).", "Together these used 17 vCPU-minutes."]}}